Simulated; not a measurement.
{"formula": "Ca2Pt5InAl2", "space_group": "P4/mbm", "property": "relaxed structure and formation energy", "method": {"name": "r²SCAN", "program": "our DFT code", "known_error": "On alloys and other crystals with few anions or none in our tests, it missed measured formation enthalpies by 0.05 eV per atom and volumes by 1.5% on average. Its competing phases and elements may have used any of our builds. Put on one zero, their energies agreed within 0.13 meV per atom in nine of ten, but about one magnetic run in fifty ended in another state."}, "notes": ["A learned potential took the relaxation's first steps, and DFT finished it. No distortion of lower symmetry was looked for, except any that an order of spins or orbitals brings, so the crystal may be unstable against one.", "The values with spin–orbit coupling rest on a further run, with no atom moved. All the others leave it out. In our tests on six compounds, our DFT code and VASP differed by 0.01 eV per atom on average in the coupling's effect on the formation energy.", "The hull is built from a list of measured and predicted phases of these elements, in the same method. Most of those were relaxed by a learned potential and then loosely by DFT, which in a few left the potential's cell as it was.", "In our tests the cohesive energies of 22 transition metals missed by 0.4 eV per atom on average, and a compound carries its elements' errors in proportion.", "The states at the Fermi level are averaged over about 0.1 eV.", "A label such as Pt1 counts that element's sites, in the structure's order.", "The formation energy is relative to fcc Ca, fcc Pt, tetragonal In and fcc Al.", "Our list of phases has no other structure of this formula, so none was compared."], "structure": {"cell": {"a": 9.894, "c": 3.654}, "sites": [["Ca", "4g", 0.1766, 0.6766, 0], ["Pt", "2c", 0, 0.5, 0.5], ["Pt", "8j", 0.0665, 0.2115, 0.5], ["In", "2a", 0, 0, 0], ["Al", "4g", 0.3783, 0.8783, 0]], "relaxed_in": "r²SCAN", "before_relaxation": {"source": "a calculated one from the Alexandria database", "space_group": "P4/mbm", "cell": {"a": 9.914, "c": 3.717}, "sites": [["Ca", "4g", 0.1768, 0.6768, 0], ["Pt", "2c", 0, 0.5, 0.5], ["Pt", "8j", 0.0663, 0.2116, 0.5], ["In", "2a", 0, 0, 0], ["Al", "4g", 0.3789, 0.8789, 0]]}}, "values": {"formation_energy_eV_per_atom": -0.941, "energy_above_hull_meV_per_atom": 95, "cohesive_energy_eV_per_atom": 5.16, "band_gap_eV": 0.0, "states_at_fermi_level_per_eV_per_atom": 0.34, "unenhanced_sommerfeld_coefficient_mJ_per_K2_per_mol_of_atoms": 0.8, "density_g_per_cm3": 11.37, "volume_Å3_per_atom": 17.88, "magnetic_order": "none", "formation_energy_with_spin_orbit_eV_per_atom": -0.906, "band_gap_with_spin_orbit_eV": 0.0, "states_at_fermi_level_with_spin_orbit_per_eV_per_atom": 0.35, "dimensions_of_bonding": 3, "is_polar": false, "nearest_neighbours_Å": {"Pt–Al": 2.5, "Ca–Al": 2.82, "Pt–In": 2.85}, "neighbours": {"Ca": "3 Al (1 at 2.82 and 2 at 3.00 Å), 10 Pt (2 at 3.07, 4 at 3.15 and 4 at 3.22 Å), 2 In at 3.65 Å and 2 Ca at 3.65 Å", "Pt1": "4 Al at 2.50 Å, 4 Pt at 2.93 Å and 4 Ca at 3.07 Å", "Pt2": "2 Al at 2.52 Å (93° apart), 2 In at 2.85 Å, 4 Pt (1 at 2.93, 2 at 3.10 and 1 at 3.11 Å) and 4 Ca (2 at 3.15 and 2 at 3.22 Å)", "In": "8 Pt at 2.85 Å [cube]", "Al": "6 Pt (2 at 2.50 and 4 at 2.52 Å) and 3 Ca (1 at 2.82 and 2 at 3.00 Å)"}, "shortest_distances_of_other_pairs_Å": {"Al–Al": 3.4, "In–In": 3.65, "In–Al": 3.93}, "lowest_mixture_of_other_formulas": [{"formula": "CaPt2Al", "space_group": "R-3m", "share_of_atoms": 0.6, "formation_energy_eV_per_atom": -1.134, "structure_is_from": "our own calculations"}, {"formula": "PtIn2", "space_group": "Fm-3m", "share_of_atoms": 0.15, "formation_energy_eV_per_atom": -0.608, "structure_is_from": "the Materials Project"}, {"formula": "CaPt2", "space_group": "Fd-3m", "share_of_atoms": 0.15, "formation_energy_eV_per_atom": -1.024, "structure_is_from": "the Materials Project"}, {"formula": "PtAl", "space_group": "P2_13", "share_of_atoms": 0.1, "formation_energy_eV_per_atom": -1.11, "structure_is_from": "the Materials Project"}], "energy_above_that_mixture_meV_per_atom": 95}, "notes_on_the_results": {"notes": ["No lower state came from starting with parallel spins."]}, "run_times": {"relaxation_and_ground_state": ["The learned potential PET-MAD, first guess at the structure, which DFT may not use (20 atoms): 12 s on 4 vCPUs (Intel Xeon).", "Our DFT code, r²SCAN single point, 4 runs (20 atoms): from 32 s (90 k-points, light settings) to 58 s (90 k-points, spin-polarised, light settings) on 4 vCPUs (Intel Xeon), summing to 2.9 min.", "Our DFT code, r²SCAN single point (20 atoms, 252 k-points): 23 s on 16 vCPUs (Intel Xeon).", "Our DFT code, r²SCAN relaxation, 2 runs (20 atoms): 14 s (108 k-points, 4 steps) and 44 s (252 k-points, 5 steps) on 16 vCPUs (Intel Xeon).", "Our DFT code, r²SCAN single point with band energies (20 atoms, 126 k-points, bands at 87 k-points): 29 s on 16 vCPUs (Intel Xeon).", "Our DFT code, r²SCAN single point with density of states (20 atoms, 72 k-points, 576-point k-mesh for the density of states): 20 s on 16 vCPUs (Intel Xeon).", "Our DFT code, r²SCAN+SOC single point with density of states (20 atoms, 72 k-points, 576-point k-mesh for the density of states): 67 s on 16 vCPUs (Intel Xeon).", "Together these used 65 vCPU-minutes."]}}